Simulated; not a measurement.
{"formula": "Ba5Pt2O9", "space_group": "P321", "property": "point defect", "of": {"defect": "Ba vacancy", "site": ["Ba", "1a", 0, 0, 0]}, "method": {"name": "r²SCAN supercell at one k-point, searched from several starting structures in PBEsol, corrected for its size, and set against HSE06's band edges", "program": "VASP 6.6.1, with our DFT code for the band edges and the permittivity, and pydefect 0.10.1 for the correction", "known_error": "This sort of defect wasn't checked systematically, but donors' levels deeper than 0.1 eV were 0.4 eV from measured ones on average, and anion vacancies' 0.6 eV, and localised holes were up to 0.8 eV too deep; formation energies were 0.5 eV off for Schottky and Frenkel pairs, nearly all in halides, and a like calculation of neutral oxygen vacancies was 0.8 eV off."}, "notes": ["At a charge of 0 or above, the vacancy's holes can bond the anions around it in many ways. So further starting structures brought those anions together, or moved one towards the empty site. The most promising new structures, if any, were also relaxed in r²SCAN, and count where it finds them clearly lower. A still lower one isn't ruled out.", "In such a compound of Pt, HSE06's gap may be too wide as well as too narrow, and the levels' depths err with it. The edges' error also passes into the formation energies of charged states, and of those with a shallow or localised carrier.", "The remaining notes are on the crystal's structure and ground state.", "In our tests on compounds of Rh, Ir, Pd, Pt or Au with oxygen or a halogen, the gap in r²SCAN was typically 30 to 50% narrower than HSE06's, which may itself be too wide.", "With spin–orbit coupling a gap in r²SCAN is usually too narrow, so it needn't be nearer the real one than the gap without."], "caution": "Some of these results are doubtful; see the notes after them.", "structure": {"cell": {"a": 10.188, "c": 8.926}, "sites": [["Ba", "1a", 0, 0, 0], ["Ba", "2d", "1/3", "2/3", 0.2466], ["Ba", "3e", 0.6339, 0, 0], ["Ba", "3f", 0.6697, 0, 0.5], ["Ba", "6g", 0.0313, 0.3347, 0.7361], ["Pt", "2c", 0, 0, 0.3458], ["Pt", "2d", "1/3", "2/3", 0.5912], ["Pt", "2d", "1/3", "2/3", 0.9001], ["O", "3f", 0.1484, 0, 0.5], ["O", "6g", 0.0069, 0.8329, 0.2215], ["O", "6g", 0.1718, 0.6497, 0.7458], ["O", "6g", 0.1754, 0.4897, 0.0251], ["O", "6g", 0.1764, 0.4938, 0.4664]], "relaxed_in": "r²SCAN", "starting_structure": "a calculated one from the Materials Project"}, "values": {"host_band_gap_eV": 3.67, "stable_charges": [0, -1, -2], "further_charges_may_be_stable": true, "transition_levels": [{"charges": "0/-1", "above_valence_band_eV": null, "below_conduction_band_eV": null}, {"charges": "-1/-2", "above_valence_band_eV": 0.96, "below_conduction_band_eV": 2.71, "kind": "hole localised at the defect"}], "formation_energy_with_fermi_level_at_valence_band_top_eV": {"0": null, "-1": 2.22, "-2": 3.18}, "formation_energy_with_fermi_level_in_mid_gap_eV": -0.49, "growth_for_these_energies": {"favours_the_defect": "most", "chemical_potentials_from_elements_at_0_K_eV": {"Ba": -4.73}, "in_equilibrium_with": ["O₂ gas at 1000 K and 1 bar", "solid Ba₄Pt₃O₉ from the Materials Project"]}, "opposite_growth": {"chemical_potentials_from_elements_at_0_K_eV": {"Ba": -4.22}, "in_equilibrium_with": ["solid Ba₄PtO₆ from the Materials Project", "solid Ba₂PtO₃ (structure by analogy)"], "adds_to_formation_energy_eV": 0.52}, "unpaired_electrons": {"-1": 1, "-2": 0}, "capture_of_a_carrier": {"charge_before": -1, "captures": "electron", "zero_phonon_line_eV": 2.71, "relaxation_energy_eV": 0.6, "mean_phonon_energy_meV": 61, "huang_rhys_factor": 9.8, "classical_barrier_to_nonradiative_capture_eV": 1.86, "emission_peak_if_radiative_eV": 2.11, "emission_width_at_300_K_eV": 0.5}}, "ground_state": {"method": "r²SCAN", "program": "our DFT code", "energy_above_hull_meV_per_atom": 0, "magnetic_order": "none"}, "notes_on_the_results": {"notes": ["Charges from +2 to −2 were calculated, in a supercell of 96 atoms whose images lie 10.2 Å apart. There, at one mean-value k-point, away from Γ, VASP relaxed 19 defect structures with PBEsol, and then, with r²SCAN, the best at each charge that the defect held. A relaxation stops, often at its first step in the second functional, once it is predicted to gain under 4 meV more in the first or 8 meV in the second, and that gain is counted. One that runs out of steps may have up to 50 meV left. The size correction (after Kumagai and Oba) uses a static permittivity of 16.1 to 19.2 by axis. Of three sites it is on the one that is lowest at a charge of −2, by 0.07 and 0.66 eV in PBEsol. Its other charges were started only there, and on another site its levels may differ. Of the five sites that Ba has, only three were calculated.", "Aligned by the mean electrostatic potential, HSE06's valence-band top lies 0.85 eV below r²SCAN's, and its conduction-band bottom 0.47 eV above r²SCAN's, whose gap is 2.35 eV with the supercell's settings. These values leave out spin–orbit coupling, which narrows the ground state's gap by 0.12 eV. Unless it is said below, a deep level stays put while those edges move, so its depth changes by that edge's shift.", "The level (0/−1) isn't given: a further hole may well be held like the one before it, but this method can't show how deeply. At the level (−1/−2) the hole is localised on and around one Pt (one with 6 O neighbours). Its energy is taken from the orbital that it empties, in the distorted cell with that orbital filled, since r²SCAN would spread it out, and moves with the valence-band top from r²SCAN to HSE06. It isn't known whether the defect can turn positive.", "At a charge of −2, its 6 nearest O (at first 2.63 Å away) move about 0.05 Å outwards, and its 2 nearest Pt (at first 3.09 Å away) move about 0.05 Å inwards. At a charge of −1 the defect has the localised hole. 47% of its orbital is on one Pt, with 36% in all on two O nearby. The Pt's 6 bonds to O, of 2.06 Å, change by between −0.10 and +0.01 Å.", "At a charge of −1 the defect can capture an electron from the conduction-band bottom, which frees 2.71 eV. The atoms then move, by 2.6 amu^½ Å in mass-weighted distance, and give 0.60 eV to phonons, so the emission peaks at 2.11 eV. Of that relaxation, 0.16 eV is the correction for the cell's size, mostly for the ions' polarisation beyond it. The motion and its forces are only those within the cell. By the forces that set off that motion, the phonons' mean energy is 61 meV, and so the Huang–Rhys factor is 9.8. That makes the band 0.45 eV wide at half its height in the cold, and 0.50 eV at 300 K. The two states' parabolas cross 1.9 eV up, which is the classical barrier to capture without light. Any error in HSE06's gap passes into these energies. Stiff modes rule the phonons' mean energy, so the Huang–Rhys factor is a lower bound. The electron is taken from its band's edge, though by this method it first traps itself in this crystal, by 1.12 eV, which would lower the zero-phonon line by as much. In our tests in GaN, this method's emission peaks were 0.15 to 0.9 eV too low.", "These further numbers aren't settled. A state at a charge of 0 isn't counted, since this method can't put a further, loosely held hole on the same footing as the trapped first one. If it is counted, then by r²SCAN's own states, at 0, −1 and −2, without the trapped one, (0/−1) lies 0.11 eV above the valence-band top. A carrier in a wide orbital is counted from its band edge there, and moves with it from r²SCAN to HSE06. The energy of so spread a hole depends on the cell. At its one k-point, the perfect crystal's highest filled level lies 0.08 eV below the valence-band top.", "By this method a hole also traps itself in the perfect crystal, by 0.39 eV, so no more than the rest of its depth binds it to the defect.", "These numbers aren't settled, and are only for information. With the Fermi level at the valence-band top, the formation energy came out at 2.08 eV or less at a charge of 0. A bound isn't a run's energy, but that of the next charge with a weakly bound carrier added.", "O₂ is taken as no richer than at 1000 K and 1 bar, and all else is at 0 K. With the Fermi level less than 2.08 eV below the conduction-band bottom its energy is below zero, so it would form until it had pushed the Fermi level back.", "The remaining notes are on the crystal's structure and ground state.", "The ground state's band edges weren't searched for again with spin–orbit coupling, so its gap with that may be too wide."]}, "run_times": {"this_property": ["Our DFT code, r²SCAN single point (48 atoms, 18 k-points): 55 s on 4 vCPUs (AMD EPYC).", "Our DFT code, HSE06 single point with band energies (48 atoms, 18 k-points, bands at 1 k-point): 6.2 min on 32 vCPUs (AMD EPYC).", "Our DFT code, r²SCAN single point with band energies (48 atoms, 36 k-points, bands at 4 k-points): 20 s on 16 vCPUs (AMD EPYC).", "Our DFT code, r²SCAN DFPT Γ-point phonons, permittivity and Born charges with their ground state (48 atoms, 3×3×3 k-mesh, further k-points of its own for the field's response): 7.3 min on 16 vCPUs (AMD EPYC).", "pydefect, finite-size charge corrections, 21 runs: 2 to 5 s each on 4 vCPUs (AMD EPYC), summing to 62 s.", "Its runs, timed or not, include those on the perfect crystal, and any on an element, but not those behind its hull of competing phases."]}}